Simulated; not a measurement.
{"formula": "Tl3Dy3HfS8", "space_group": "R-3m", "property": "orbital make-up of the electronic states", "method": {"name": "r²SCAN+rVV10, with Löwdin's projections of the states", "program": "our DFT code", "known_error": "In our tests on 61 crystals, our DFT code and VASP agreed within 0.05 eV on a centre and 1 point on a share nine times in ten, but another choice of orbitals often changes a share by 10 to 60% of itself, and typically moves a centre by 0.1 eV, or by 0.3 for an early metal's d and 0.7 for a metal's p."}, "notes": ["Our DFT code projects the states on free atoms' orbitals, made orthogonal by Löwdin's method, and our own script averages over energy, so counts and shares are approximate.", "A shell's centre is the mean energy of the middle 80% of its filled states, over all its element's atoms, and its marks are the means around their 10% and 90% points. Its count includes its share of the bonds, so a formally empty shell has one too.", "Energies are from the valence-band top, and states are counted down to −17 eV. A shell may have gaps between its marks, so its centre is a mean and needn't be a level. Weight in a distant band can pull a mark far out, and the centre too.", "The shares of the highest filled and the lowest empty state are means over any states that are degenerate with them. Those within 0.3 eV can differ, since a flatter band nearby can outweigh that state.", "The rest of the states lies in shells that aren't named, such as most elements' outer s, or in no orbital, as between the atoms. Most metals' empty p shells aren't projected on, so their neighbours' counts and shares take in part of that weight.", "The d shell of Dy is wide enough to take in part of the neighbours' states, so its weight in the filled states can be too high.", "These states are calculated without spin–orbit coupling, which would split Hf 5d and Tl 6p.", "The remaining notes are on the crystal's structure and ground state.", "Dy is calculated as trivalent, with its 4f electrons held in the core, so their moment and levels are left out. Its PAW file is pslibrary's, regenerated with an added f projector that was set by agreement with VASP.", "The gap in r²SCAN+rVV10 is typically 20 to 30% too narrow, by our tests.", "The ground state's values with spin–orbit coupling are our DFT code's without it, plus the changes that VASP finds in r²SCAN, since our DFT code can't add it with our PAW files that hold 4f electrons in the core."], "values": {"filled_shells": {"Tl 6s": {"electrons_per_atom": 1.9, "centre_eV": -4.45, "lower_mark_eV": -6.1, "upper_mark_eV": -1.2}, "Tl 6p": {"electrons_per_atom": 0.9, "centre_eV": null, "lower_mark_eV": null, "upper_mark_eV": -2.1}, "Dy 5d": {"electrons_per_atom": 1.8, "centre_eV": null, "lower_mark_eV": null, "upper_mark_eV": -1.7}, "Hf 5d": {"electrons_per_atom": 2.5, "centre_eV": null, "lower_mark_eV": null, "upper_mark_eV": -2.1}, "S 3p": {"electrons_per_atom": 4.7, "centre_eV": -2.61, "lower_mark_eV": -4.3, "upper_mark_eV": -1.3}}, "shares_within_0.3_eV_of_the_valence_band_top_percent": {"S 3p": 75, "Tl 6s": 20, "Dy 5d": 1, "Tl 6p": 1, "the rest": 2}, "shares_within_0.3_eV_of_the_conduction_band_bottom_percent": {"Dy 5d": 40, "Hf 5d": 32, "Tl 6p": 12, "S 3p": 8, "the rest": 8}, "shares_of_the_highest_filled_state_percent": {"S 3p": 77, "Tl 6s": 21, "the rest": 2}, "shares_of_the_lowest_empty_state_percent": {"Dy 5d": 40, "Hf 5d": 32, "Tl 6p": 16, "S 3p": 4, "the rest": 8}}, "structure": {"cell": {"a": 7.809, "c": 22.543}, "sites": [["Tl", "9d", 0.5, 0, 0.5], ["Dy", "9e", 0.5, 0, 0], ["Hf", "3a", 0, 0, 0], ["S", "6c", 0, 0, 0.2667], ["S", "18h", 0.1575, 0.8425, 0.0643]], "relaxed_in": "r²SCAN+rVV10", "starting_structure": "a calculated one from the Alexandria database"}, "ground_state": {"method": "r²SCAN+rVV10", "program": "our DFT code", "energy_above_hull_meV_per_atom": 9, "magnetic_order_without_4f_moments": "none"}, "notes_on_the_results": {"notes": ["Part of Tl 6p lies far down, among the s bands, which pull its lower mark down to −12.5 eV, and can pull its centre too, which comes out at −5.12 eV, so neither is given as a value.", "Part of Dy 5d lies far down, among the s bands, which pull its lower mark down to −12.4 eV, and can pull its centre too, which comes out at −4.02 eV, so neither is given as a value.", "Part of Hf 5d lies far down, among the s bands, which pull its lower mark down to −11.6 eV, and can pull its centre too, which comes out at −4.00 eV, so neither is given as a value."]}, "run_times": {"this_property": ["Our DFT code, r²SCAN+rVV10 single point with density of states (15 atoms, 4×4×4 k-mesh, 9×9×9 k-mesh for the density of states): 20 s on 16 vCPUs (AMD EPYC)."]}}